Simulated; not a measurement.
{"material": "amorphous Al₆₁B₃₃Si₆ oxynitride with 39% N", "family": "silicate glasses and oxynitrides", "design": {"base": "Al", "second": "Si", "second_percent": 6, "third": "B", "third_percent": 33, "fourth": null, "fourth_percent": 0, "nitrogen": 39}, "nominal_atomic_percent": {"Al": 26.75, "B": 14.47, "N": 21.9, "O": 34.25, "Si": 2.63}, "method": "One cell of this glass, which learned potentials quenched from the melt and DFT then relaxed. One cell's values scatter about the glass's. Springs kept the hot anions from pairing. So fast a quench leaves more disorder than a real glass has, and the composition may really crystallise or unmix. VASP then calculated the cells in r²SCAN+rVV10 at one k-point, without spin. A cell counts as relaxed if no force is over 0.15 eV/Å. A learned potential proposes how the ions follow a strain or a field, and directions in which it slides are pinned. That can leave one cell's modulus a fifth too high. The moduli are Voigt's averages, an upper bound. Neighbours are counted within 1.32 times the cation's usual distance to its three nearest anions, and their means are over the cations. The mean bond length averages each kind of bond's median. The formation energy is from the elements' crystals and molecules, whose runs had their own cutoff and k-meshes, with no correction. The electrons' responses are plain r²SCAN's. The spectrum is of independent electrons on a finer mesh, with the empty bands raised by HSE06's shift. Tauc's line is fitted where α is 30,000 to 200,000 per cm, and no gap is given where it ends well below the cells' lowest transitions. The index is at 633 nm, from ε∞ in a finite field, with that spectrum's dispersion.", "check_against_measurements": {"summary": "Against measurements on dense films and bulk glasses of oxides and oxynitrides, this method's mean error, and its root-mean-square error in a change, were: density 1% low and 5% (45 cases); Young's modulus 18% low and 21% (29 cases); index 1% high and 3% (34 cases); dielectric constant κ 3% low and 37% (76 cases); Tauc gap 13% low and 23% (31 cases, and 1 with no value). Over amorphous materials of all sorts, they were 1% high and 2% for 50 bond lengths, and 1% high and 13% for 53 coordination numbers. No formation energy or thermal conductivity was compared.", "properties": {"density": {"bar": "met", "least_change_taken_as_resolved": "12%"}, "Young's modulus": {"bar": "missed, with an error in a change of 21% (23% among films), against a bar of 11% and 64% for predicting no change", "least_change_taken_as_resolved": "26%"}, "refractive index": {"bar": "missed, with an error in a change of 4.1% among films, against a bar of 3.5% and 19% for predicting no change", "least_change_taken_as_resolved": "7%"}, "dielectric constant κ": {"bar": "missed, with an error in a change of 37% (45% among films), against a bar of 15% and 90% for predicting no change", "least_change_taken_as_resolved": "57%"}, "Tauc gap": {"bar": "missed, with an error in a change of 23%, against a bar of 9% and 39% for predicting no change", "least_change_taken_as_resolved": "26%"}, "mean bond length": {"bar": "missed, with an error in a change of 2.7% among films, against a bar of 2% and 22% for predicting no change", "least_change_taken_as_resolved": "4%"}, "mean coordination number": {"bar": "missed, with an error in a change of 13% (15% among films), against a bar of 10% and 69% for predicting no change", "least_change_taken_as_resolved": "17%"}}}, "atoms_in_the_cell": {"Al": 27, "B": 15, "N": 22, "O": 34, "Si": 2}, "density_g_per_cm3": 2.822, "youngs_modulus_gpa": 165.03, "mean_coordination": 4.0, "mean_bond_length_angstrom": 1.731, "formation_energy_ev_per_atom": -2.22, "bulk_modulus_gpa": 114.182, "shear_modulus_gpa": 65.534, "failures": [], "structure_from_the_learned_potential": {"cubic_cell_side_angstrom": 10.212, "positions_angstrom": {"Al": [[1.396, 3.116, 8.031], [2.222, 2.781, 3.048], [2.637, 9.114, 9.597], [2.224, 5.613, 2.903], [6.72, 0.276, 9.421], [6.107, 9.797, 2.258], [8.276, 7.82, 4.18], [0.706, 0.101, 1.59], [5.303, 9.911, 7.181], [0.619, 6.962, 0.391], [3.158, 8.087, 1.991], [6.99, 5.293, 8.402], [4.062, 6.107, 9.732], [6.165, 2.698, 6.303], [1.121, 7.392, 5.574], [10.0, 1.957, 3.841], [4.777, 4.276, 4.327], [4.326, 10.1, 4.255], [3.651, 3.41, 0.501], [5.892, 4.868, 1.069], [6.969, 5.652, 5.44], [7.402, 4.054, 3.374], [2.804, 2.776, 5.739], [5.834, 7.992, 9.752], [1.487, 0.533, 5.609], [4.065, 7.143, 5.073], [7.834, 8.334, 7.266]], "B": [[5.171, 2.424, 2.266], [9.249, 6.01, 6.775], [8.713, 3.534, 1.683], [2.838, 0.716, 8.059], [1.787, 1.637, 9.97], [5.766, 2.797, 8.974], [6.854, 0.041, 5.24], [3.211, 9.076, 6.43], [9.507, 4.645, 9.864], [0.138, 7.89, 8.105], [8.752, 8.517, 1.727], [9.331, 9.555, 5.126], [0.976, 4.006, 0.621], [6.958, 6.902, 2.671], [2.64, 5.553, 7.145]], "N": [[1.937, 3.074, 9.946], [0.165, 6.825, 7.111], [7.897, 9.185, 5.47], [9.957, 0.565, 5.029], [4.47, 8.852, 5.671], [7.778, 6.393, 6.929], [5.364, 3.442, 10.123], [9.59, 3.366, 0.497], [3.49, 9.649, 7.745], [1.936, 9.003, 5.839], [2.213, 1.623, 7.113], [2.75, 0.765, 9.486], [5.647, 3.686, 2.837], [7.518, 8.298, 2.551], [0.553, 5.232, 10.084], [5.889, 6.179, 9.523], [1.915, 4.358, 6.722], [8.8, 2.972, 2.975], [6.448, 8.986, 8.27], [7.601, 6.146, 3.795], [6.363, 0.91, 6.236], [1.097, 2.995, 4.694]], "O": [[9.288, 7.556, 0.951], [2.804, 6.571, 6.204], [3.707, 2.401, 1.998], [5.945, 6.481, 1.936], [6.386, 3.567, 7.886], [1.17, 8.017, 9.131], [9.48, 4.85, 6.022], [8.511, 4.997, 9.089], [5.218, 5.825, 5.182], [3.108, 4.283, 3.831], [9.903, 8.268, 4.698], [6.241, 9.402, 0.531], [5.589, 1.439, 8.715], [1.075, 1.433, 2.627], [3.067, 1.176, 4.575], [9.965, 2.562, 8.235], [3.816, 5.139, 0.963], [6.973, 3.881, 5.21], [3.337, 7.014, 3.482], [7.693, 4.476, 1.512], [5.878, 1.338, 1.973], [1.488, 4.111, 1.966], [3.18, 5.632, 8.357], [8.143, 1.161, 9.719], [1.034, 5.854, 4.425], [9.299, 8.721, 8.169], [0.509, 1.047, 0.039], [4.349, 9.292, 2.659], [3.908, 7.897, 0.026], [4.527, 3.194, 5.75], [2.029, 9.268, 1.17], [6.157, 0.018, 4.047], [9.353, 9.72, 1.952], [1.815, 6.857, 1.668]], "Si": [[9.452, 2.009, 9.643], [0.767, 4.512, 5.388]]}}, "structure_relaxed_by_dft": {"cubic_cell_side_angstrom": 10.191, "positions_angstrom": {"Al": [[1.389, 3.092, 7.998], [2.23, 2.754, 3.048], [2.631, 9.091, 9.583], [2.226, 5.585, 2.893], [6.694, 0.265, 9.428], [6.092, 9.78, 2.259], [8.268, 7.787, 4.17], [0.695, 0.097, 1.596], [5.295, 9.927, 7.193], [0.61, 6.965, 0.402], [3.156, 8.063, 1.984], [6.964, 5.278, 8.381], [4.032, 6.094, 9.723], [6.165, 2.692, 6.291], [1.13, 7.385, 5.546], [9.975, 1.944, 3.84], [4.778, 4.264, 4.327], [4.305, 10.081, 4.243], [3.632, 3.406, 0.506], [5.879, 4.858, 1.06], [6.979, 5.629, 5.427], [7.397, 4.054, 3.354], [2.811, 2.781, 5.714], [5.811, 7.968, 9.73], [1.483, 0.557, 5.604], [4.073, 7.129, 5.058], [7.813, 8.329, 7.251]], "B": [[5.185, 2.422, 2.239], [9.23, 6.007, 6.774], [8.694, 3.515, 1.66], [2.842, 0.708, 8.055], [1.786, 1.639, 9.956], [5.74, 2.776, 8.963], [6.844, 0.049, 5.225], [3.217, 9.047, 6.425], [9.484, 4.657, 9.831], [0.148, 7.896, 8.076], [8.715, 8.52, 1.739], [9.314, 9.532, 5.122], [0.971, 4.008, 0.612], [6.946, 6.88, 2.653], [2.619, 5.556, 7.134]], "N": [[1.934, 3.076, 9.908], [0.174, 6.819, 7.093], [7.879, 9.161, 5.45], [9.92, 0.571, 5.044], [4.478, 8.84, 5.662], [7.758, 6.399, 6.916], [5.348, 3.413, 10.117], [9.574, 3.36, 0.479], [3.494, 9.613, 7.741], [1.945, 9.002, 5.819], [2.227, 1.623, 7.103], [2.734, 0.755, 9.477], [5.645, 3.675, 2.832], [7.491, 8.283, 2.563], [0.544, 5.241, 10.069], [5.856, 6.162, 9.492], [1.902, 4.355, 6.71], [8.785, 2.958, 2.951], [6.43, 8.966, 8.26], [7.6, 6.115, 3.77], [6.374, 0.911, 6.231], [1.087, 2.978, 4.696]], "O": [[9.256, 7.571, 0.942], [2.809, 6.571, 6.187], [3.7, 2.383, 1.987], [5.926, 6.467, 1.919], [6.363, 3.554, 7.875], [1.166, 8.015, 9.119], [9.451, 4.848, 6.004], [8.496, 4.978, 9.03], [5.231, 5.817, 5.171], [3.108, 4.254, 3.838], [9.895, 8.247, 4.674], [6.228, 9.357, 0.543], [5.554, 1.411, 8.693], [1.075, 1.417, 2.638], [3.061, 1.187, 4.562], [9.945, 2.524, 8.199], [3.808, 5.127, 0.979], [6.966, 3.865, 5.188], [3.349, 6.983, 3.467], [7.675, 4.475, 1.496], [5.888, 1.332, 1.931], [1.49, 4.092, 1.966], [3.147, 5.641, 8.353], [8.11, 1.162, 9.708], [1.038, 5.837, 4.409], [9.291, 8.738, 8.124], [0.5, 1.049, 0.06], [4.34, 9.267, 2.653], [3.896, 7.88, 0.046], [4.532, 3.184, 5.747], [2.015, 9.244, 1.182], [6.134, 0.042, 4.036], [9.317, 9.725, 1.973], [1.801, 6.842, 1.678]], "Si": [[9.429, 1.994, 9.617], [0.757, 4.497, 5.375]]}}, "run_times": ["melt and quench on the learned potential PET-MAD-S 1.6 (with VASP's single points, to correct its pressure), 6 runs (100 to 105 atoms): 6,500 to 7,414 s each on 4 vCPUs (AMD EPYC).", "r²SCAN+rVV10 relaxation in VASP, 6 runs (100 to 105 atoms): 225 to 453 s each on 16 vCPUs (AMD EPYC, Intel Xeon).", "r²SCAN response to a field in VASP, 4 runs (100 to 105 atoms): 790 to 2,144 s each on 16 vCPUs (AMD EPYC).", "r²SCAN+rVV10 force constants in VASP, 4 runs (100 to 105 atoms): 461 to 1,754 s each on 16 vCPUs (AMD EPYC, Intel Xeon).", "r²SCAN+rVV10 elastic constants in VASP, 6 runs (100 to 105 atoms): 725 to 873 s each on 16 vCPUs (AMD EPYC).", "HSE06 levels in VASP, 4 runs (100 to 105 atoms): 106 to 111 s each on 16 vCPUs (AMD EPYC).", "r²SCAN optical spectrum in VASP, 4 runs (100 to 105 atoms): 376 to 596 s each on 16 vCPUs (AMD EPYC, Intel Xeon)."]}